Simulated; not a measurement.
{"formula": "Cu2WO4", "space_group": "P-1", "property": "Seebeck coefficient against doping and temperature", "of": {"carriers": "electrons"}, "method": {"name": "Boltzmann equation at a constant relaxation time, on HSE06's bands with spin–orbit coupling, as our own script fitted them to its levels and r²SCAN's", "program": "The DFT code and BoltzTraP2 26.3.1"}, "notes": ["BoltzTraP2 interpolated the bands from 113 k-points that symmetry leaves distinct, and misses further points near the edges by about 2 meV.", "Each mass is that of one parabolic band with as many electrons and the same conductivity or Seebeck coefficient.", "The values without an axis are for grains of all orientations side by side. In so low a symmetry the axes are the conductivity's principal ones, which are found anew at each doping and temperature.", "While one sign of carrier conducts, the coefficient depends on how the relaxation time changes with energy, and not on its length. The second set of values has scattering in proportion to the density of states, which in doped crystals missed measurements by more, nearly always falling short, and sometimes had the wrong sign.", "Doping only moves the Fermi level in the static crystal's bands, which is crude at 10²¹ per cm³. Phonon drag and polarons are left out, and whether the crystal can be so doped or so heated isn't calculated.", "The remaining notes are on the crystal's structure and ground state.", "r²SCAN binds monovalent Cu in oxides too weakly against divalent Cu and the metal, by about 0.1 eV for each Cu atom in our test against measurement. So it makes Cu₂O unstable against CuO and Cu, though the real one is stable.", "r²SCAN puts Cu's and Ag's filled d levels too high, so such a compound's gap is typically 0.8 to 1.5 eV too narrow, and can close."], "caution": "Some of these results are doubtful; see the notes after them.", "values": {"net_doping_per_cm3": [1e+18, 1e+19, 1e+20, 1e+21], "seebeck_coefficient_microvolt_per_K": {"300 K": [-702, -504, -307, -117], "600 K": [-763, -565, -367, -170], "900 K": [-793, -595, -396, -197]}, "seebeck_coefficient_with_scattering_by_density_of_states_microvolt_per_K": {"300 K": [-657, -459, -265, -97], "600 K": [-749, -551, -354, -167], "900 K": [-790, -592, -394, -199]}, "seebeck_coefficient_by_axis_microvolt_per_K": {"best conducting": {"300 K": [-698, -500, -303, -127], "600 K": [-785, -587, -389, -195], "900 K": [-813, -614, -416, -215]}, "second": {"300 K": [-714, -516, -320, -108], "600 K": [-731, -533, -333, -122], "900 K": [-749, -550, -351, -147]}, "third": {"300 K": [-684, -486, -287, -102], "600 K": [-760, -562, -364, -176], "900 K": [-803, -605, -407, -212]}}, "conductivity_over_relaxation_time_1e18_per_ohm_m_s": {"300 K": [0.0052, 0.052, 0.51, 4.3], "600 K": [0.0038, 0.038, 0.38, 3.4], "900 K": [0.0031, 0.031, 0.31, 2.8]}, "conductivity_over_relaxation_time_by_axis_1e18_per_ohm_m_s": {"best conducting": {"300 K": [0.0076, 0.076, 0.74, 6.5], "600 K": [0.006, 0.06, 0.6, 5.8], "900 K": [0.0054, 0.054, 0.53, 5.2]}, "second": {"300 K": [0.0056, 0.056, 0.55, 4.9], "600 K": [0.004, 0.04, 0.39, 3.1], "900 K": [0.0027, 0.027, 0.26, 2.2]}, "third": {"300 K": [0.0023, 0.023, 0.22, 1.6], "600 K": [0.0015, 0.015, 0.15, 1.3], "900 K": [0.0013, 0.013, 0.13, 1.2]}}, "fermi_level_above_the_conduction_band_bottom_eV": {"300 K": [-0.15, -0.1, -0.03, 0.05], "600 K": [-0.36, -0.24, -0.12, 0.01], "900 K": [-0.58, -0.4, -0.22, -0.03]}, "conductivity_mass_in_electron_masses": {"300 K": [5.5, 5.5, 5.6, 6.5], "600 K": [7.4, 7.4, 7.4, 8.3], "900 K": [9.1, 9.1, 9.2, 9.9]}, "seebeck_mass_in_electron_masses": {"300 K": [5.0, 5.0, 5.0, 4.4], "600 K": [4.0, 4.0, 4.0, 3.7], "900 K": [3.4, 3.4, 3.4, 3.1]}, "highest_power_factor_over_relaxation_time_1e10_W_per_m_K2_s": {"300 K": 7.0, "600 K": 10, "900 K": 11}, "doping_at_that_power_factor_per_cm3": {"300 K": 5e+20, "600 K": 8e+20, "900 K": 1e+21}, "seebeck_coefficient_at_that_power_factor_microvolt_per_K": {"300 K": -179, "600 K": -186, "900 K": -197}, "gap_of_these_bands_eV": 2.29}, "structure": {"cell": {"a": 5.861, "b": 7.89, "c": 8.142, "alpha": 110.19, "beta": 95.1, "gamma": 93}, "sites": [["Cu", "1a", 0, 0, 0], ["Cu", "1b", 0, 0, 0.5], ["Cu", "2i", 0.1283, 0.3617, 0.0481], ["Cu", "2i", 0.143, 0.2423, 0.3368], ["Cu", "2i", 0.2193, 0.7041, 0.4013], ["W", "2i", 0.3475, 0.638, 0.7747], ["W", "2i", 0.4913, 0.072, 0.8201], ["O", "2i", 0.1341, 0.6645, 0.6025], ["O", "2i", 0.1389, 0.5415, 0.8754], ["O", "2i", 0.2493, 0.0652, 0.6696], ["O", "2i", 0.2801, 0.8215, 0.2472], ["O", "2i", 0.2921, 0.9226, 0.9488], ["O", "2i", 0.4196, 0.2871, 0.0086], ["O", "2i", 0.4342, 0.1735, 0.2867], ["O", "2i", 0.489, 0.4536, 0.658]], "relaxed_in": "r²SCAN", "starting_structure": "a calculated one from the Materials Project"}, "ground_state": {"method": "r²SCAN", "program": "dft", "energy_above_hull_meV_per_atom": 54, "magnetic_order": "none"}, "notes_on_the_results": {"notes": ["The electrons are so heavy that they may hop rather than move in bands, which the calculation assumes.", "The bands are r²SCAN's, corrected by a fit to HSE06's own levels at 37 k-points. Near the edges the fit misses a point that is left out of it by about 5 meV, on average.", "The bands have a gap of 2.29 eV, against a gap of 1.25 eV in r²SCAN with spin–orbit coupling.", "Within 0.3 eV of their bottom, the conduction bands have minima at the zone-boundary point k = (0, 0.5, 0) (one valley), at a point near k = (0.01, −0.38, 0.23) (2 valleys, 0.12 eV higher) and at the zone-boundary point k = (0.5, 0.5, −0.5) (one valley, 0.26 eV higher). Here k is in the reciprocal axes of the conventional cell. Valleys with a barrier of under 15 meV between them count as one.", "The highest power factor is sought among the dopings of 10¹⁷ to 10²¹ per cm³ that give the coefficient the carriers' own sign, and leave the Fermi level within 0.5 eV of the gap. At 900 K it is still rising at one of those limits.", "The remaining notes are on the crystal's structure and ground state.", "Learned potentials relaxed some other structures of this formula and put them higher, and DFT didn't calculate them, so one may still be lower."], "on_the_method": {"known_error": "In our only tests with gaps over 1 eV in r²SCAN, on three oxides and TiCoSb, whose gaps reach 2.2 eV, it fell short of all 14 measured coefficients, typically by a third."}}, "run_times": {"this_property": ["r²SCAN+SOC single point with band energies, 6 runs (28 atoms, 36 k-points): from 48 s (bands at 30 k-points) to 87 s (bands at 31 k-points) on 16 vCPUs (AMD EPYC), summing to 6.9 min.", "Gaussian-process model of a hybrid's correction to the bands, 3 runs: 2 to 3 s each on 4 vCPUs (AMD EPYC), summing to 8 s.", "HSE06+SOC single point with band energies, 5 runs (28 atoms, 12 k-points, bands at 6 k-points, light settings): 2.5 to 4.5 min each on 32 vCPUs (AMD EPYC), summing to 15 min.", "BoltzTraP2, band interpolation and Boltzmann transport (28 atoms, 16 bands, 113 irreducible k-points): 7 s on 4 vCPUs (AMD EPYC).", "BoltzTraP2, band interpolation and search for valleys (28 atoms, 16 bands, 113 irreducible k-points): 4 s on 4 vCPUs (AMD EPYC).", "Together these used 9.9 vCPU-hours."]}}